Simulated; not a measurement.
{"formula": "SnO2", "space_group": "Pa-3", "property": "Seebeck coefficient against doping and temperature", "of": {"carriers": "holes"}, "method": {"name": "Boltzmann equation at a constant relaxation time, on r²SCAN's bands with spin–orbit coupling", "program": "The DFT code and BoltzTraP2 26.3.1", "known_error": "In our only tests with gaps over 1 eV in r²SCAN, on three oxides and TiCoSb, whose gaps reach 2.2 eV, it fell short of all 14 measured coefficients, typically by a third."}, "notes": ["BoltzTraP2 interpolated the bands from 95 k-points that symmetry leaves distinct, and misses further points near the edges by about 2 meV.", "Each mass is that of one parabolic band with as many holes and the same conductivity or Seebeck coefficient.", "While one sign of carrier conducts, the coefficient depends on how the relaxation time changes with energy, and not on its length. The second set of values has scattering in proportion to the density of states, which in doped crystals missed measurements by more, nearly always falling short, and sometimes had the wrong sign.", "Doping only moves the Fermi level in the static crystal's bands, which is crude at 10²¹ per cm³. Phonon drag and polarons are left out, and whether the crystal can be so doped or so heated isn't calculated.", "The remaining notes are on the crystal's structure and ground state.", "The gap of an oxide of Zn, Cd, In or tetravalent Sn in r²SCAN is often half the real one."], "caution": "Some of these results are doubtful; see the notes after them.", "values": {"net_doping_per_cm3": [1e+18, 1e+19, 1e+20, 1e+21], "seebeck_coefficient_microvolt_per_K": {"300 K": [815, 617, 419, 223], "600 K": [873, 675, 476, 278], "900 K": [898, 703, 505, 306]}, "seebeck_coefficient_with_scattering_by_density_of_states_microvolt_per_K": {"300 K": [785, 587, 390, 200], "600 K": [860, 662, 464, 267], "900 K": [40, 685, 500, 303]}, "conductivity_over_relaxation_time_1e18_per_ohm_m_s": {"300 K": [0.0098, 0.098, 0.98, 9.5], "600 K": [0.0079, 0.079, 0.79, 7.7], "900 K": [0.0066, 0.066, 0.66, 6.5]}, "fermi_level_below_the_valence_band_top_eV": {"300 K": [-0.19, -0.13, -0.07, 0.0], "600 K": [-0.43, -0.31, -0.19, -0.06], "900 K": [-0.68, -0.5, -0.32, -0.14]}, "conductivity_mass_in_electron_masses": {"300 K": [2.9, 2.9, 2.9, 3.0], "600 K": [3.6, 3.6, 3.6, 3.7], "900 K": [4.2, 4.2, 4.3, 4.3]}, "seebeck_mass_in_electron_masses": {"300 K": [12, 12, 12, 12], "600 K": [9.5, 9.5, 9.4, 9.2], "900 K": [7.9, 7.9, 7.9, 7.7]}, "highest_power_factor_over_relaxation_time_1e10_W_per_m_K2_s": {"300 K": 47, "600 K": 59, "900 K": 61}, "doping_at_that_power_factor_per_cm3": {"300 K": 1e+21, "600 K": 1e+21, "900 K": 1e+21}, "seebeck_coefficient_at_that_power_factor_microvolt_per_K": {"300 K": 223, "600 K": 278, "900 K": 306}, "gap_of_these_bands_eV": 1.6}, "structure": {"cell": {"a": 5.101}, "sites": [["Sn", "4a", 0, 0, 0], ["O", "8c", 0.3397, 0.3397, 0.3397]], "relaxed_in": "r²SCAN", "starting_structure": "a calculated one from the Materials Project"}, "ground_state": {"method": "r²SCAN", "program": "dft", "energy_above_hull_meV_per_atom": 99, "magnetic_order": "none"}, "notes_on_the_results": {"notes": ["The bands have a gap of 1.60 eV, against a gap of 1.59 eV without spin–orbit coupling.", "Within 0.3 eV of their top, the valence bands have maxima at a point near k = (0.4, 0, 0.14) (6 valleys), at a point near k = (0.5, 0, 0.12) (6 valleys, 0.01 eV lower), at a point near k = (0.11, 0.11, 0.11) (8 valleys, 0.07 eV lower), at Γ (one valley, 0.10 eV lower) and further off at other points. Here k is in the reciprocal axes of the conventional cell. Valleys with a barrier of under 15 meV between them count as one.", "At 900 K and light doping, the undoped crystal's own electrons and holes shrink the second set's values, which then hang on the gap.", "The highest power factor is sought among the dopings of 10¹⁷ to 10²¹ per cm³ that give the coefficient the carriers' own sign, and leave the Fermi level within 0.5 eV of the gap. At 300, 600 and 900 K it is still rising at one of those limits.", "The remaining notes are on the crystal's structure and ground state.", "The crystal lies 99 meV per atom above another structure of this formula, one from the Materials Project in space group P4_2/mnm."]}, "run_times": {"this_property": ["r²SCAN+SOC single point with band energies, 3 runs (12 atoms, 5×5×5 k-mesh): from 5 s (bands at 11 k-points) to 9 s (bands at 22 k-points) on 16 vCPUs (AMD EPYC), summing to 21 s.", "r²SCAN+SOC single point with band energies (12 atoms, 5×5×5 k-mesh, bands at 2 k-points): 9 s on 4 vCPUs (Intel Xeon).", "BoltzTraP2, band interpolation and Boltzmann transport (12 atoms, 10 bands, 95 irreducible k-points): 7 s on 4 vCPUs (AMD EPYC).", "BoltzTraP2, band interpolation and search for valleys (12 atoms, 10 bands, 95 irreducible k-points): 7 s on 4 vCPUs (AMD EPYC).", "Together these used 7.1 vCPU-minutes."]}}